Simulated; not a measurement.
{"formula": "Mn15Si26", "space_group": "I-42d", "property": "magnetic order and moments", "units": {"net spin moment": "μB per formula unit", "spin moment of Mn": "μB"}, "notes": ["An atom's calculated moment is the spin within a sphere whose radius is about 0.4 of its shortest bond. That isn't what is measured: in an ionic crystal it leaves out part of the ion's spin, a tenth in one test. So no difference from a measured moment is worked out.", "A ground state's magnetic order is among collinear orders.", "A ground state's net spin moment is of the spins alone.", "A ground state's spin moment of Mn is of the spin within an atomic sphere.", "A hybrid's magnetic order is among a few collinear orders from r²SCAN's search.", "The starting structure is a measured one from the Crystallography Open Database, with 82 atoms in the primitive cell.", "Each ground state has the lowest of a few collinear magnetic orders, which needn't be the real crystal's.", "A method without structure_from relaxed the crystal itself. Its time sums all of its runs on this crystal, with any search of magnetic orders. A method with structure_from starts from that ground state, whose runs its time leaves out, and so does one with relaxed_again_from, which then relaxes the crystal by its own method. Runs on elements and free atoms, which many crystals share, are mostly left out too. Machines differ, so like runs' times can differ severalfold. K-points are counted before symmetry."], "calculated": {"the local density approximation": [{"method": "LDA", "program": "our DFT code", "values": {"magnetic order": "none", "net spin moment": 0.0, "spin moment of Mn": 0.0}, "vCPU_hours": 17, "longest_run": "Our DFT code, LDA single point with band energies (82 atoms, 81 k-points, bands at 55 k-points): 7.0 min on 16 vCPUs (Intel Xeon)"}], "GGAs": [{"method": "AM05", "program": "VASP 6.6.1", "values": {"magnetic order": "none", "net spin moment": 0.0, "spin moment of Mn": 0.0}}, {"method": "BLYP", "program": "our DFT code", "qualified_as": {"magnetic order": "undecided"}, "values": {"magnetic order": "ferromagnetic", "net spin moment": 0.76, "spin moment of Mn": 0.19}, "vCPU_hours": 153, "longest_run": "Our DFT code, BLYP single point (82 atoms, 49 k-points, spin-polarised, light settings): 60 min on 32 vCPUs (Intel Xeon)"}, {"method": "PBE", "program": "VASP 6.6.1", "qualified_as": {"magnetic order": "undecided"}, "values": {"magnetic order": "ferromagnetic", "net spin moment": 0.51, "spin moment of Mn": 0.1}}, {"method": "PBE", "program": "our DFT code", "qualified_as": {"magnetic order": "undecided"}, "values": {"magnetic order": "ferromagnetic", "net spin moment": 0.53, "spin moment of Mn": 0.11}, "vCPU_hours": 26, "longest_run": "Our DFT code, PBE single point (82 atoms, 49 k-points, spin-polarised, light settings): 10 min on 16 vCPUs (Intel Xeon)"}, {"method": "PBEsol", "program": "our DFT code", "values": {"magnetic order": "none", "net spin moment": 0.0, "spin moment of Mn": 0.0}, "vCPU_hours": 14, "longest_run": "Our DFT code, PBEsol single point with band energies (82 atoms, 49 k-points, bands at 55 k-points): 5.0 min on 16 vCPUs (Intel Xeon)"}, {"method": "PBEsol", "program": "VASP 6.6.1", "values": {"magnetic order": "none", "net spin moment": 0.0, "spin moment of Mn": 0.0}}, {"method": "revPBE", "program": "our DFT code", "qualified_as": {"magnetic order": "undecided"}, "values": {"magnetic order": "ferromagnetic", "net spin moment": 0.67, "spin moment of Mn": 0.15}, "vCPU_hours": 116, "longest_run": "Our DFT code, revPBE single point (82 atoms, 49 k-points, spin-polarised, light settings): 47 min on 32 vCPUs (Intel Xeon)"}, {"method": "RPBE", "program": "our DFT code", "qualified_as": {"magnetic order": "undecided"}, "values": {"magnetic order": "ferromagnetic", "net spin moment": 0.71, "spin moment of Mn": 0.17}, "vCPU_hours": 125, "longest_run": "Our DFT code, RPBE single point (82 atoms, 49 k-points, spin-polarised, light settings): 64 min on 32 vCPUs (Intel Xeon)"}], "GGAs with dispersion forces": [{"method": "BEEF-vdW", "program": "VASP 6.6.1", "qualified_as": {"magnetic order": "undecided"}, "values": {"magnetic order": "ferromagnetic", "net spin moment": 0.69, "spin moment of Mn": 0.16}}, {"method": "optB86b-vdW", "program": "VASP 6.6.1", "qualified_as": {"magnetic order": "undecided"}, "values": {"magnetic order": "none", "net spin moment": 0.0, "spin moment of Mn": 0.0}}, {"method": "optB88-vdW", "program": "VASP 6.6.1", "qualified_as": {"magnetic order": "undecided"}, "values": {"magnetic order": "ferromagnetic", "net spin moment": 0.58, "spin moment of Mn": 0.12}}, {"method": "PBE+D3", "program": "our DFT code", "values": {"magnetic order": "none", "net spin moment": 0.0, "spin moment of Mn": 0.0}, "vCPU_hours": 16, "longest_run": "Our DFT code, PBE+D3 single point (82 atoms, 49 k-points, spin-polarised, light settings): 4.9 min on 16 vCPUs (Intel Xeon)"}, {"method": "rev-vdW-DF2", "program": "VASP 6.6.1", "values": {"magnetic order": "none", "net spin moment": 0.0, "spin moment of Mn": 0.0}}, {"method": "revPBE+D3", "program": "our DFT code", "values": {"magnetic order": "none", "net spin moment": 0.0, "spin moment of Mn": 0.0}, "vCPU_hours": 20, "longest_run": "Our DFT code, revPBE+D3 relaxation (82 atoms, 49 k-points, spin-polarised, 6 steps): 9.1 min on 16 vCPUs (Intel Xeon)"}, {"method": "rVV10", "program": "VASP 6.6.1", "qualified_as": {"magnetic order": "undecided"}, "values": {"magnetic order": "ferromagnetic", "net spin moment": 0.43, "spin moment of Mn": 0.08}}, {"method": "vdW-DF-cx", "program": "VASP 6.6.1", "values": {"magnetic order": "none", "net spin moment": 0.0, "spin moment of Mn": 0.0}}, {"method": "vdW-DF2", "program": "VASP 6.6.1", "qualified_as": {"magnetic order": "undecided"}, "values": {"magnetic order": "ferromagnetic", "net spin moment": 0.72, "spin moment of Mn": 0.18}}, {"method": "vdW-DF3-opt2", "program": "VASP 6.6.1", "values": {"magnetic order": "none", "net spin moment": 0.0, "spin moment of Mn": 0.0}}], "meta-GGAs": [{"method": "r²SCAN", "program": "our DFT code", "qualified_as": {"magnetic order": "undecided", "net spin moment": "in its own antiferromagnetic order"}, "values": {"magnetic order": "antiferromagnetic", "net spin moment": 0.0, "spin moment of Mn": 1.5}, "vCPU_hours": 2917, "longest_run": "Our DFT code, r²SCAN relaxation, with its SCF unconverged (82 atoms, 49 k-points, spin-polarised, 7 steps): 13 h on 32 vCPUs (Intel Xeon)"}, {"method": "r²SCAN+D3", "program": "our DFT code", "qualified_as": {"magnetic order": "undecided"}, "notes": ["In our tests, without D3, r²SCAN made most magnetic metals' net moments too large, a few by over half. A weak moment can be several times too large, and even a large one may not be real."], "values": {"magnetic order": "ferromagnetic", "net spin moment": 0.97, "spin moment of Mn": 0.4}, "vCPU_hours": 237, "longest_run": "Our DFT code, r²SCAN+D3 single point (82 atoms, 49 k-points, spin-polarised, light settings): 67 min on 32 vCPUs (Intel Xeon)"}, {"method": "r²SCAN+D4", "program": "our DFT code", "qualified_as": {"magnetic order": "undecided"}, "notes": ["In our tests, without D4, r²SCAN made most magnetic metals' net moments too large, a few by over half. A weak moment can be several times too large, and even a large one may not be real."], "values": {"magnetic order": "ferromagnetic", "net spin moment": 0.97, "spin moment of Mn": 0.48}, "vCPU_hours": 183, "longest_run": "Our DFT code, r²SCAN+D4 single point (82 atoms, 49 k-points, spin-polarised, light settings): 62 min on 32 vCPUs (AMD EPYC)"}, {"method": "r²SCAN+rVV10", "program": "our DFT code", "qualified_as": {"magnetic order": "undecided"}, "notes": ["In our tests, without rVV10, r²SCAN made most magnetic metals' net moments too large, a few by over half. A weak moment can be several times too large, and even a large one may not be real."], "values": {"magnetic order": "ferrimagnetic", "net spin moment": 0.98, "spin moment of Mn": 0.61}, "vCPU_hours": 273, "longest_run": "Our DFT code, r²SCAN+rVV10 single point (82 atoms, 49 k-points, spin-polarised, light settings): 68 min on 16 vCPUs (AMD EPYC)"}], "hybrid functionals": [{"method": "B3LYP", "program": "our DFT code", "qualified_as": {"magnetic order": "undecided", "net spin moment": "in its own antiferromagnetic order"}, "values": {"magnetic order": "antiferromagnetic", "net spin moment": 0.0, "spin moment of Mn": 2.77}, "vCPU_hours": 6599, "longest_run": "Our DFT code, r²SCAN relaxation, with its SCF unconverged (82 atoms, 49 k-points, spin-polarised, 7 steps): 13 h on 32 vCPUs (Intel Xeon)"}, {"method": "HSE06+D3", "program": "our DFT code", "qualified_as": {"magnetic order": "undecided"}, "values": {"magnetic order": "ferrimagnetic", "net spin moment": 1.0, "spin moment of Mn": 2.1}, "vCPU_hours": 3825, "longest_run": "Our DFT code, HSE06+D3 relaxation (82 atoms, 9 k-points, spin-polarised, 10 steps): 8.0 h on 32 vCPUs (Intel Xeon)"}, {"method": "HSEsol", "program": "our DFT code", "qualified_as": {"magnetic order": "undecided", "net spin moment": "in its own antiferromagnetic order"}, "values": {"magnetic order": "antiferromagnetic", "net spin moment": 0.0, "spin moment of Mn": 2.71}, "vCPU_hours": 7199, "longest_run": "Our DFT code, r²SCAN relaxation, with its SCF unconverged (82 atoms, 49 k-points, spin-polarised, 7 steps): 13 h on 32 vCPUs (Intel Xeon)"}, {"method": "PBE0", "program": "our DFT code", "qualified_as": {"magnetic order": "undecided", "net spin moment": "in its own antiferromagnetic order"}, "values": {"magnetic order": "antiferromagnetic", "net spin moment": 0.0, "spin moment of Mn": 2.92}, "vCPU_hours": 6820, "longest_run": "Our DFT code, r²SCAN relaxation, with its SCF unconverged (82 atoms, 49 k-points, spin-polarised, 7 steps): 13 h on 32 vCPUs (Intel Xeon)"}, {"method": "r²SCANh", "program": "our DFT code", "qualified_as": {"magnetic order": "undecided", "net spin moment": "in its own antiferromagnetic order"}, "values": {"magnetic order": "antiferromagnetic", "net spin moment": 0.0, "spin moment of Mn": 2.54}, "vCPU_hours": 6587, "longest_run": "Our DFT code, r²SCAN relaxation, with its SCF unconverged (82 atoms, 49 k-points, spin-polarised, 7 steps): 13 h on 32 vCPUs (Intel Xeon)"}]}, "without_a_value": [{"methods": ["HSE06 in our DFT code", "r²SCAN0 in our DFT code", "LAK in VASP", "r²SCAN in VASP", "r²SCAN in ABINIT", "SCAN in VASP", "revTPSS in VASP", "MS2 in VASP", "OFR2 in VASP"], "why": "It gave no result. It was stopped before it finished."}, {"methods": ["PBE+U in our DFT code"], "why": "Our set-up doesn't run it: PBE+U's Hubbard U and elements' energies were fitted to oxides, and don't hold in an alloy."}, {"methods": ["r²SCAN-L in VASP"], "why": "Our set-up doesn't run it."}, {"methods": ["linear response for U and V", "linear response for U and V in r²SCAN"], "why": "It ran, and gave no value of this that we count."}], "notes_on_the_results": {"notes_on_several_methods": [{"methods": ["r²SCAN", "B3LYP", "HSEsol", "PBE0", "r²SCANh"], "note": "Its relaxed structure has space group Fddd."}]}}